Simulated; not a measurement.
{"property": "core-level binding energies and their shifts (XPS)", "surface": "amorphous SiO₂ with 4.1 Si–CH₃ per nm²", "species": "H (hydrogen atom), after a reaction on the surface. It has become CH4 (with CH3 from the slab, with no bond to the surface). Within the slab 1 Si–C bond opened.", "structure_from": "r²SCAN+rVV10 in our DFT code relaxed it, after a search with a learned potential. That search was for the whole adsorbate and met this product on the way, so other products may lie lower, and the barrier to it wasn't calculated. In that functional it lies at -0.82 eV from the clean slab and the free adsorbate.", "series": ["Core levels of the products of the adsorption of single atoms on amorphous SiO₂ with 4.1 Si–CH₃ per nm², changing the element", "Core levels of the products of the adsorption of H on the metals, nitrides and oxides that meet in selective deposition, changing the surface", "Core levels of the products of the adsorption of H on amorphous SiO₂, changing how the surface is ended"], "slab": "The slab was cut from a glass that the learned potential PET-MAD-S 1.6 quenched from the melt, and that r²SCAN+rVV10 relaxed to zero stress. Its lower part is held, and the cut bonds there are capped with H or OH. That potential chose which silanols to condense, and annealed the top, and r²SCAN+rVV10 then chose among several forms. CH₃ took the place of every silanol's OH, and one Si bears two. Here its cell has 54 O, 29 Si, 25 H and 6 C in all, on 1.45 nm², which makes 0.69 of the added species per nm². This is one patch of 1.5 nm² of one glass, whose sites differ from each other and from other patches'. It has strained small rings, and hollows about 5 Å deep. Its CH₃ are crowded, so taking one off can also release strain.", "definition": "A binding energy is the energy that takes one electron out of that atom's core shell, with the other electrons relaxed and the nuclei held, as in the main line of an X-ray photoelectron spectrum (XPS). It counts from the clean face's vacuum level, with the substrate's own lines held where they are on the clean face, as spectra are aligned in practice. A measured spectrum counts from the sample's Fermi level, and so lies several eV lower, so it's the distances between the lines here, the substrate's included, that compare with one. A shift is this line less the other, so that a positive one is a higher binding energy. Its initial-state part is the change in the depth of the shell's Kohn–Sham level without a hole, and its final-state part is the rest, which is negative where the hole is better screened. Satellites, multiplets and vibrations are left out.", "method": "Plane-wave PAW DFT in VASP 6.6.1, in r²SCAN, HSE06 and PBEsol, all on that one structure, with a cutoff of 450 eV, real-space projectors, Gaussian smearing of 0.05 eV, the Γ point, and the Coulomb kernel cut off across the vacuum. The PAW files are O, Si_GW, H and C. Each energy is the difference of two self-consistent total energies, with and without the hole (ΔSCF). The hole is spherical and has no spin, and the rest of the core is frozen. The runs are spin-polarised, with the total moment held at 1 μB. The electron leaves the slab. Our own classical correction turns the thin slab, with a hole in every cell, into a thick solid with one hole. It treats the hole as a charge in a layered dielectric (after Komsa and Pasquarello, Phys. Rev. Lett. 110, 095505, 2013), whose permittivity is the slab's own answer to a field in r²SCAN. With a hole the bands' fillings are held, with few or no empty bands, so VASP's warnings of too few bands and of their order are expected. The energy is minimised until a step gains under 3 meV, or for at most 21 steps (twice, if those still gain over 30), in PBEsol from the ground state's orbitals, and then in each other functional from the last one's. That aims at the state which grows out of the ground state, though where the hole pulls an empty level down, electrons can drift into it. Charges are Bader's, from critic2, and count the hole's own. They're only a rough guide to a shift, since a hole makes its atom's basin swell, and the border between two atoms of one element moves easily. So a species' gain of Bader electrons overstates what the hole draws from the slab, most of all where its atom is bonded to the surface. A bond here is a distance within about 0.4 Å of the sum of two covalent radii.", "scale": "The calculation gives only differences, so each functional is made to match one measured line of each element, which no shift depends on: C 1s at 290.84 eV in CH4 gas (as given by Wang and Chong, 2025); Si 2p3/2 at 107.1 eV in SiH4 gas (our estimate from the 107.3 eV that Ozaki et al., 2016 give for Si 2p, which we take for the doublet's centre); O 1s at 539.9 eV in H2O gas (as given by Ozaki et al., 2016).", "known_errors": "Our lab check was on OH, water and small molecules on oxides, half of them on TiO₂. r²SCAN missed 14 measured shifts between two lines of one element in one sample by 0.30 eV on average, or 11% of their mean size (HSE06 by 0.31 eV and PBEsol by 0.29 eV), and by 1.1 at most, and had the right sign in 14 of the 14 of 0.2 eV or more. It missed 4 distances between lines of unlike elements by 0.34 eV on average, or 0.16% (HSE06 by 0.26 eV and PBEsol by 0.53 eV), and by 0.5 at most. That met our own marks. It had no case like this one, with such a species on this sort of substrate, so these values' errors may be larger. On the molecules by which we chose the PAW files, r²SCAN's shifts differed on average from those of all-electron PySCF, whose whole core relaxes, by 0.05 eV for C (1%; 10 molecules; 0.03 eV in the final-state part alone), 0.18 eV for Si (7%; 6 molecules; 0.11 eV in the final-state part alone) and 0.03 eV for O (2%; 8 molecules; 0.05 eV in the final-state part alone). In tests on a few insulators and semiconductors, a line moved by 0.03 eV on average and 0.16 at most with the holes twice as far apart, at the same coverage (21 holes, in PBEsol); by 0.03 eV on average and 0.10 at most with a thicker slab (9 holes, in PBEsol); by 0.01 eV on average and 0.08 at most with a finer k-mesh (15 holes, in PBEsol); by 0.03 eV on average and 0.13 at most with a cutoff of 600 eV and exact projectors (9 holes, in r²SCAN). Between our thin slabs of one compound, the distance of the substrate's own lines from each other varies by up to about 0.4 eV (0.7 in SrTiO₃). No shift of a surface species from a free molecule was checked against measurements, and such a one also has the error of the face's vacuum level. The lines are for this coverage, and include the field of the species in the other cells. In three PBEsol tests outside metals, a quarter of the coverage moved a line by 0.14 to 0.37 eV, or 14 to 27% of the species' change to the vacuum level. A line also depends on its structure: bonds 0.02 Å shorter moved one molecule's Hf 4f by 0.22 eV.", "substrate": {"about": "Its own lines are of a hole on one atom near the clean slab's middle, which is only 5 Å under its outermost atoms, moved by their initial-state shifts to the mean of that element's atoms there.", "binding_energy_eV": {"Si 2p3/2": {"r²SCAN": 108.09, "HSE06": 108.1, "PBEsol": 107.83}, "O 1s": {"r²SCAN": 537.34, "HSE06": 537.28, "PBEsol": 537.31}}, "standard_deviation_of_those_atoms'_levels_in_r²SCAN_eV": {"Si": 0.22, "O": 0.18}, "electronic_permittivity_in_the_slab's_middle_in_r²SCAN": 2.3, "change_of_the_vacuum_level_from_the_clean_face's_in_r²SCAN_eV": 0.11}, "lines": [{"line": "C 1s", "atom": "C1", "which_is": "surface C bonded to 4 H", "atoms_like_it_with_itself": 1, "bond_lengths_ang": {"H": [1.09, 1.09, 1.09, 1.09]}, "height_over_the_clean_face's_outermost_heavy_atom_ang": -2.3, "binding_energy_eV": {"r²SCAN": 289.04, "HSE06": 289.03, "PBEsol": 288.94}, "in_r²SCAN": {"bader_charge_without_and_with_the_hole_e": [-0.05, -1.13], "correction_for_the_hole's_images_already_included_eV": 2.14}}, {"line": "Si 2p3/2", "atom": "Si2", "which_is": "surface Si bonded to 2 O and C", "atoms_like_it_with_itself": 1, "bond_lengths_ang": {"O": [1.64, 1.65], "C": [1.85]}, "height_over_the_clean_face's_outermost_heavy_atom_ang": -1.8, "binding_energy_eV": {"r²SCAN": 106.88, "HSE06": 106.93, "PBEsol": 106.76}, "shifts": [{"from": "the substrate's own line", "eV": {"r²SCAN": -1.21, "HSE06": -1.17, "PBEsol": -1.07}, "initial-state_part_in_r²SCAN_eV": -0.92, "final-state_part_in_r²SCAN_eV": -0.29}], "in_r²SCAN": {"bader_charge_without_and_with_the_hole_e": [2.31, 2.24], "moment_without_and_with_the_hole_muB": [0.29, 0.35], "correction_for_the_hole's_images_already_included_eV": 2.16}}], "agreement_of_the_functionals": {"shifts_whose_sign_they_agree_on": 1, "shifts_whose_sign_they_disagree_on": 0, "their_mean_span": "0.13 eV, or 11% of the shifts' mean size"}, "clean_face's_top_atoms'_binding_energies_in_r²SCAN_eV": ["C bonded to 3 H and Si, 0.7 Å deep: 289.31", "Si bonded to 3 O and C, 1.6 Å deep: 107.43", "Si bonded to 2 O and 2 C, 1.8 Å deep: 106.66", "Si bonded to 4 O, 2.1 Å deep: 108.08"], "structure": {"about": "In Å, with z along the outward normal. The atoms with lines are numbered, and the rest of the species and the slab's nearest atoms follow.", "cell_ang": [[12.048, 0.0, 0.0], [-0.184, 12.041, 0.0], [0.0, 0.0, 22.0]], "atoms": ["C1 0.00 0.00 0.00", "Si2 3.94 1.03 0.48", "H 0.13 -0.05 -1.08", "H -0.38 -0.95 0.37", "H -0.70 0.80 0.24", "H 0.96 0.21 0.46", "O 3.39 1.18 -1.06", "O 5.08 2.15 0.86", "C 4.82 -0.59 0.61", "H 4.25 -1.34 0.09", "H 5.77 -0.52 0.08", "H 5.01 -0.90 1.64", "H 2.57 -0.87 2.08", "Si 6.68 1.84 0.88", "Si 3.03 2.28 -2.18", "O 2.39 -2.10 -0.62", "O 9.04 -0.22 -1.46", "O 7.07 1.38 -0.68", "O -0.52 2.22 -2.56", "H 2.37 4.24 0.71"]}, "run_times": ["the ground state of a slab in VASP, in PBEsol and then r²SCAN and then HSE06, with its answer to a field (114 atoms): 1,296 s on 16 vCPUs (Intel Xeon).", "a core hole of a slab in VASP, in PBEsol and then r²SCAN and then HSE06, 2 runs (114 atoms): 647 to 970 s each on 16 vCPUs (AMD EPYC)."]}